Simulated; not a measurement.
{"formula": "C3BiH9", "space_group": "P-1", "property": "effective masses", "method": {"name": "r²SCAN+rVV10 without spin–orbit coupling or phonons, as the bare bands' conductivity masses, averaged over each edge's carriers at 300 K", "program": "The DFT code and BoltzTraP2 26.3.1", "known_error": "We have no test on crystals of molecules, whose masses depend strongly on the functional, and whose real carriers often hop as small polarons."}, "notes": ["A carrier's mass is the harmonic mean over directions.", "The distance to the next band is the least at one k-point, among the states within 0.1 eV of the edge.", "Spin–orbit coupling on its heavy atoms can change the masses markedly.", "Coordinates of k are in the reciprocal axes of the conventional cell.", "The remaining notes are on the crystal's structure and ground state.", "In a crystal of molecules, the gap in r²SCAN+rVV10 was typically 35 to 45% narrower than by G₀W₀ in our tests.", "With spin–orbit coupling a gap in r²SCAN+rVV10 is usually too narrow, so it needn't be nearer the real one than the gap without."], "values": {"electron_mass_mₑ": 0.79, "electron_masses_by_direction_mₑ": {"at 15° from [1−10]": 0.49, "at 23° from [111]": 0.72, "at 9° from [11−1]": 2.5}, "electron_density_of_states_mass_mₑ": 0.94, "effective_density_of_conduction_states_at_300_K_per_cm3": 2.3e+19, "conduction_bottom_at": "zone-boundary point k = (0.5, 0, −0.5)", "distance_to_the_next_conduction_band_eV": 0.12, "hole_mass_mₑ": 2.4, "hole_masses_by_direction_mₑ": {"at 23° from b": 1.7, "at 26° from [111]": 2.2, "at 10° from [11−1]": 5.8}, "hole_density_of_states_mass_mₑ": 3.7, "effective_density_of_valence_states_at_300_K_per_cm3": 1.8e+20, "valence_top_at": "near k = (−0.41, 0.14, 0.1)", "distance_to_the_next_valence_band_eV": 0.17}, "structure": {"cell": {"a": 6.01, "b": 6.382, "c": 8.628, "alpha": 101.54, "beta": 96.89, "gamma": 120.5}, "sites": [["C", "2i", 0.0223, 0.3659, 0.1684], ["C", "2i", 0.164, 0.2414, 0.7131], ["C", "2i", 0.4381, 0.7762, 0.6228], ["Bi", "2i", 0.3739, 0.6608, 0.8536], ["H", "2i", -0.0303, 0.8005, 0.402], ["H", "2i", -0.0695, 0.6777, 0.7212], ["H", "2i", 0.0061, 0.2301, 0.0612], ["H", "2i", 0.1779, 0.56, 0.1759], ["H", "2i", 0.0494, 0.128, 0.7868], ["H", "2i", 0.3125, 0.1984, 0.6888], ["H", "2i", 0.2444, 0.6742, 0.5334], ["H", "2i", 0.5302, 0.9813, 0.6496], ["H", "2i", 0.4306, 0.275, 0.4255]], "relaxed_in": "r²SCAN+rVV10", "starting_structure": "a measured one from the Crystallography Open Database"}, "ground_state": {"method": "r²SCAN+rVV10", "program": "dft", "energy_above_hull_meV_per_atom": 170, "magnetic_order": "none"}, "notes_on_the_results": {"notes": ["The remaining notes are on the crystal's structure and ground state.", "Its volume ends 8% smaller than in the measured structure from which it began. The calculation leaves out thermal and zero-point expansion."]}, "run_times": {"this_property": ["r²SCAN+rVV10 single point with band energies, 5 runs (26 atoms, 40 k-points): from 9 s (bands at 266 k-points) to 15 s (bands at 320 k-points) on 16 vCPUs (AMD EPYC), summing to 58 s.", "BoltzTraP2, band interpolation and Boltzmann transport (26 atoms, 4 bands, 635 irreducible k-points): 15 s on 4 vCPUs (AMD EPYC).", "Together these used 16 vCPU-minutes."]}}